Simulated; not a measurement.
{"formula": "Ga4SnO7", "space_group": "Pmn2_1", "property": "point defect", "of": {"defect": "interstitial Ga"}, "method": {"name": "DD-RSH-CAM supercell at one k-point, with the atoms held where r²SCAN left them after a search in PBEsol, and corrected for its size", "program": "VASP 6.6.1, with our DFT code for the band gap and the permittivities, and pydefect 0.10.1 for the correction"}, "notes": ["Charges from +3 to +1 were calculated, in a supercell of 96 atoms whose images lie 10.7 Å apart. There, at one mean-value k-point, away from Γ, VASP relaxed nine defect structures with PBEsol, and then, with r²SCAN, the best at each charge that the defect held. A relaxation stops, often at its first step in the second functional, once it is predicted to gain under 4 meV more in the first or 8 meV in the second, and that gain is counted. One that runs out of steps may have up to 50 meV left. The size correction (after Kumagai and Oba) uses a static permittivity of 6.7 to 10.3 by axis.", "VASP then ran DD-RSH-CAM on three of the defect's structures and on the perfect cell, with the atoms held. Those are the states that were stable in r²SCAN or might become so, and the hybrid hasn't tested any other charge. The valence-band top is the perfect cell's highest level, moved by r²SCAN's step from its k-point to the true top, and the gap of 5.2 eV is DD-RSH-CAM's by our DFT code. These values leave out spin–orbit coupling, which hardly changes the ground state's gap. DD-RSH-CAM's share of exact exchange falls from 100% at short range to 28% at long range, which is the inverse of the crystal's electronic permittivity, and is half way between at 0.4 Å.", "Each charge's spin was chosen at a k-point that splits degenerate levels, and in PBEsol unless another came close there, so a higher one may be the true one. Only its likeliest places were calculated, so a lower one may have been missed. Only the nearest neighbours are listed, so longer bonds may be left out.", "In our tests on nine oxides of Zn, Cd or main-group metals, DD-RSH-CAM's gap was always wider than the measured one, by 0.7 eV on average. So this gap may be too wide, and levels may lie nearer one edge or both than is given.", "The remaining notes are on the crystal's structure and ground state.", "The gap in r²SCAN is typically 20 to 30% too narrow, by our tests."], "caution": "Some of these results are doubtful; see the notes after them.", "structure": {"cell": {"a": 12.953, "b": 5.329, "c": 5.065}, "sites": [["Ga", "4b", 0.1195, 0.1704, 0], ["Ga", "4b", 0.2441, 0.681, 0.0185], ["Sn", "2a", 0, 0.6689, 0.3467], ["O", "2a", 0, 0.329, 0.1061], ["O", "4b", 0.1188, 0.8344, 0.0965], ["O", "4b", 0.1425, 0.1784, 0.651], ["O", "4b", 0.2253, 0.3591, 0.1608]], "relaxed_in": "r²SCAN", "starting_structure": "a calculated one from the Alexandria database"}, "values": {"host_band_gap_eV": 5.17, "stable_charges": [3, 2, 1, 0], "further_charges_may_be_stable": true, "transition_levels": [{"charges": "+3/+2", "above_valence_band_eV": 2.15, "below_conduction_band_eV": 3.02}, {"charges": "+2/+1", "above_valence_band_eV": 3.47, "below_conduction_band_eV": 1.7}, {"charges": "+1/0", "above_valence_band_eV": null, "below_conduction_band_eV": null}]}, "ground_state": {"method": "r²SCAN", "program": "our DFT code", "energy_above_hull_meV_per_atom": 95, "magnetic_order": "none"}, "notes_on_the_results": {"notes": ["As the Fermi level rises through the gap, the defect's charge goes from +3 to +2, then +1, then 0. (+3/+2) lies 2.15 eV above the valence-band top and 3.02 eV below the conduction-band bottom. (+2/+1) lies 3.47 eV above the valence-band top and 1.70 eV below the conduction-band bottom. (+1/0) isn't settled: at a charge of 0, its electron might trap itself in so polar a crystal, and no distortion that would trap it was calculated. It isn't known whether the defect can turn negative.", "Counting from the valence-band top, the study from r²SCAN's energies, in HSE06's gap of 3.9 eV, has (+3/+2) at 1.41 eV; (+2/+1) at 2.51 eV; (+1/0) not settled. That puts (+3/+2) 2.49 eV and (+2/+1) 1.39 eV below HSE06's conduction-band bottom.", "At a charge of +3, it has 3 O at 1.89 Å, and one Sn atom has moved 1.4 Å away from it. At a charge of +2, with one unpaired electron and 61% of the atoms' spin on one Sn and one Ga, it has 3 O at 1.90 to 1.93 Å, and one Sn atom has moved 1.3 Å away from it. At a charge of +1, it has 3 O at 1.98 to 2.26 Å."], "on_the_method": {"known_error": "This sort of defect wasn't checked systematically, but donors' levels deeper than 0.1 eV were 0.4 eV from measured ones on average, and anion vacancies' 0.2 eV."}}, "run_times": {"this_property": ["Our DFT code, r²SCAN DFPT permittivity and Born charges with their ground state (24 atoms, 36 k-points, further k-points of its own for the field's response): 29 s on 16 vCPUs (AMD EPYC).", "Our DFT code, RPA@r²SCAN dielectric matrix at one q-point with its ground state (24 atoms, 4 k-points, 1,458 empty bands, 150 eV screening cutoff): 2.7 min on 16 vCPUs (AMD EPYC).", "Our DFT code, DD-RSH-CAM single point (24 atoms, 18 k-points): 94 s on 16 vCPUs (Intel Xeon).", "Our DFT code, DD-RSH-CAM's screened stand-in single point with band energies (24 atoms, 18 k-points, bands at 1 k-point): 2.1 min on 16 vCPUs (AMD EPYC).", "Our DFT code, r²SCAN single point (24 atoms, 36 k-points): 19 s on 4 vCPUs (AMD EPYC).", "Our DFT code, HSE06 single point with band energies (24 atoms, 18 k-points, bands at 1 k-point): 94 s on 16 vCPUs (AMD EPYC).", "Our DFT code, r²SCAN single point with band energies (24 atoms, 64 k-points, bands at 4 k-points): 26 s on 4 vCPUs (AMD EPYC).", "Our DFT code, r²SCAN DFPT Γ-point phonons, permittivity and Born charges with their ground state (24 atoms, 36 k-points, further k-points of its own for the field's response): 2.2 min on 16 vCPUs (AMD EPYC).", "pydefect, finite-size charge corrections, 15 runs: 2 to 3 s each on 4 vCPUs, summing to 32 s.", "Its runs, timed or not, include those on the perfect crystal, and the semilocal search for the defect's structures."]}}